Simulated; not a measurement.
{"formula": "In4AsP3", "space_group": "P-43m", "property": "a dopant's or impurity's charge states, levels and formation energy", "of": {"defect": "interstitial Mg"}, "series": ["Guests between the atoms in In4AsP3 (P-43m)", "Mg between the atoms in different crystals"], "results": {"r²SCAN+rVV10": {"method": {"name": "r²SCAN+rVV10 supercell at one k-point, searched from several starting structures in PBEsol, corrected for its size, and set against HSE06's band edges, with the energies of the states that are stable or nearly so from a larger supercell of 96 atoms at four k-points", "program": "VASP 6.6.1 for the supercells and the alignment of the band edges, and our DFT code for the host's permittivities, gap in HSE06 and competing phases, with our own scripts for the search, the relaxations and the size correction", "known_error": "As it's run here, against 10 measured levels of interstitials (all in Si or Ge), this method was 0.08 eV off on average, or 7% of the gap (18% at worst), where guessing mid-gap is 27% off. Any that it didn't find in the gap (2) count as at its edge. That passed our mark. The tests of the method as it's run here weren't blind: the calculation, and our rules for which values count, were refined after results on those cases had been seen, though nothing was fitted to them. Formation energies were checked only for 8 interstitial 3d metals in Si, and were 0.43 eV (16%) from measured ones on average, and mostly too low.", "formation_energies": "They are VASP's, all lowered by 0.02 eV, which is our DFT code's difference from it on single points at a charge of +2, each with its own elements. That is because VASP's PAW files here are lighter."}, "values": {"host_band_gap_in_HSE06_eV": 1.15, "stable_charges": [2, 1, 0], "further_charges_may_be_stable": true, "transition_levels": [{"charges": "+2/+1", "rests_on": "a hydrogen-like model with r²SCAN's band mass", "above_valence_band_eV": 1.12, "below_conduction_band_eV": 0.03, "kind": "shallow donor"}, {"charges": "+1/0", "rests_on": "a hydrogen-like model with r²SCAN's band mass", "above_valence_band_eV": 1.14, "below_conduction_band_eV": 0.01, "kind": "shallow donor"}], "formation_energy_with_fermi_level_at_valence_band_top_eV": {"+2": -0.31, "+1": 0.81, "0": 1.95}, "formation_energy_with_fermi_level_in_mid_gap_eV": 0.83, "growth_for_these_energies": {"favours_the_defect": "most", "chemical_potentials_from_elements_at_0_K_eV": {"Mg": -0.88}, "in_equilibrium_with": ["elemental In", "solid InP from the Materials Project", "solid Mg₃P₂ from the Materials Project"]}}, "bader_charges": {"method": "Bader's partition of r²SCAN+rVV10's density in our DFT code, on VASP's structures and spins, in units of e. They are usually much smaller than formal charges.", "by_the_cell's_charge": {"+2": {"guest": 1.64, "nearest_neighbours": [{"element": "In", "count": 4, "mean_charge": 0.91, "in_the_perfect_crystal": 0.93}, {"element": "As", "count": 1, "mean_charge": -1.09, "in_the_perfect_crystal": -0.86}, {"element": "P", "count": 3, "mean_charge": -1.2, "in_the_perfect_crystal": -0.96}]}}}, "second_code": {"method": "Our DFT code repeated the stable states in r²SCAN+rVV10 as single points on VASP's structures and spins, with its own PAW files and its own energies of the elements. It then searched each for a lower electronic state, with the spin free and the atoms held. The structures, the band edges, any change in a larger supercell and any hydrogen-like estimate are taken from the first calculation, so those aren't checked.", "formation_energy_from_the_elements_in_mid_gap": {"VASP_eV": -0.03, "dft_eV": -0.05}, "search_by_charge": {"+2": "It found no state more than 0.05 eV lower."}}}, "HSE06": {"method": {"name": "HSE06 supercell at one k-point, with the atoms relaxed from where r²SCAN+rVV10 left them after a search in PBEsol, and corrected for its size, with r²SCAN+rVV10's changes of energy in a larger supercell of 96 atoms at four k-points", "program": "Our DFT code, after the semilocal runs in VASP 6.6.1, with our own scripts for the search, the relaxations and the size correction", "known_error": "As it's run here, against 9 measured levels of interstitials (all in Si or Ge), this method was 0.13 eV off on average, or 12% of the gap (28% at worst), where guessing mid-gap is 26% off. Any that it didn't find in the gap (2) count as at its edge. That missed our pass mark, since it lacked over a fifth of the levels. It gave no value for 1 more. The tests of the method as it's run here weren't blind: the calculation, and our rules for which values count, were refined after results on those cases had been seen, though nothing was fitted to them."}, "values": {"host_band_gap_eV": 1.15, "stable_charges": [2, 1, 0], "further_charges_may_be_stable": true, "transition_levels": [{"charges": "+2/+1", "rests_on": "a hydrogen-like model with r²SCAN's band mass", "above_valence_band_eV": 1.12, "below_conduction_band_eV": 0.03, "kind": "shallow donor"}, {"charges": "+1/0", "rests_on": "a hydrogen-like model with r²SCAN's band mass", "above_valence_band_eV": 1.15, "below_conduction_band_eV": 0.0, "kind": "shallow donor"}]}}, "DD-RSH-CAM": {"method": {"name": "DD-RSH-CAM supercell at one k-point, with the atoms relaxed from where r²SCAN+rVV10 left them after a search in PBEsol, and corrected for its size, with r²SCAN+rVV10's changes of energy in a larger supercell of 96 atoms at four k-points", "program": "Our DFT code, after the semilocal runs in VASP 6.6.1, with our own scripts for the search, the relaxations and the size correction", "known_error": "As it's run here, against 9 measured levels of interstitials (all in Si or Ge), this method was 0.23 eV off on average, or 20% of the gap (54% at worst), and mostly too high, where guessing mid-gap is 26% off. Any that it didn't find in the gap (2) count as at its edge. That missed our pass mark, since it lacked over a fifth of the levels. It gave no value for 1 more. The tests of the method as it's run here weren't blind: the calculation, and our rules for which values count, were refined after results on those cases had been seen, though nothing was fitted to them."}, "values": {"host_band_gap_eV": 1.18, "stable_charges": [2, 1, 0], "further_charges_may_be_stable": true, "transition_levels": [{"charges": "+2/+1", "rests_on": "a hydrogen-like model with r²SCAN's band mass", "above_valence_band_eV": 1.15, "below_conduction_band_eV": 0.03, "kind": "shallow donor"}, {"charges": "+1/0", "rests_on": "a hydrogen-like model with r²SCAN's band mass", "above_valence_band_eV": 1.18, "below_conduction_band_eV": 0.0, "kind": "shallow donor"}]}}}, "agreement": "The functionals r²SCAN+rVV10, HSE06 and DD-RSH-CAM agree that this defect can turn positive (a donor level), and that it is stable at a charge of +2, +1 and 0. A level counts here however deep it is, and needn't dope the crystal. Further charges may be stable in each. Of the levels that can be compared, (+1/0) differs most: r²SCAN+rVV10, HSE06 and DD-RSH-CAM make it shallow by the same hydrogen-like model, and differ by 1% of the gap. These results aren't independent: the hybrids start from r²SCAN+rVV10's structures and spins, or from each other's, and try no other charge, and r²SCAN+rVV10 takes HSE06's band edges.", "formation_energy_from_the_elements_in_mid_gap": {"about": "The guest comes from its element at 0 K, and any atom that it replaces returns to its own, so no compound limits their chemical potentials. The Fermi level is in the middle of HSE06's gap, and each method has its own lowest charge there. The elements have r²SCAN's structures and magnetic orders in each method, but for weak moments and moves worth under 0.05 eV, and any change that r²SCAN found in a larger supercell is added in each. Unless it's noted otherwise, the r²SCAN and rev-vdW-DF2 values are VASP's, shifted by our DFT code's difference from it on single points in r²SCAN. The HSE06 value comes from the same code and supercells as its levels, with no dispersion forces. The rev-vdW-DF2 value comes from single points in VASP on r²SCAN's structures and spins, at each charge within 0.5 eV of the lowest in r²SCAN. HSE06's and rev-vdW-DF2's formation energies haven't been checked against measurements.", "r²SCAN+rVV10": {"program": "VASP, shifted towards our DFT code", "charge": 2, "energy_eV": -0.05}, "HSE06": {"program": "our DFT code", "charge": 2, "energy_eV": 0.03, "by_charge_with_fermi_level_at_valence_band_top_eV": {"+2": -1.11}}, "rev-vdW-DF2": {"program": "VASP, shifted towards our DFT code", "charge": 2, "energy_eV": 0.1}, "agreement": {"on_the_sign": "too near zero to tell", "spread_eV": 0.15}}, "explaining_quantities": {"about": "These are for the first supercell, and the charges that came out stable, except those whose energy is only an estimate. Each functional relaxes from the last one's structure, and stops once it's predicted to gain under 8 meV more (16 in r²SCAN, after its first step), so distances may be a few hundredths of an Å off its own minimum, or still the last one's. One k-point can split bonds that should be equal, by as much as 6% for a soft centre in a narrow gap, and so a splitting of that size doesn't show a real distortion. A guest's move off its site may be false too. Orbitals are Kohn–Sham ones at the supercell's one k-point, which misses the band edges, and count from that functional's own valence-band top with no correction for the cell's charge, so they aren't transition levels. The nearest atoms needn't all be bonded.", "host_band_edges_on_r²SCAN+rVV10's_structure_with_the_mean_potentials_aligned": {"r²SCAN+rVV10": {"valence_band_top_eV": 0.0, "conduction_band_bottom_eV": 0.81}, "HSE06": {"valence_band_top_eV": -0.21, "conduction_band_bottom_eV": 0.93}}, "host_static_permittivity_in_r²SCAN_principal_values": [13.2, 13.2, 13.2], "r²SCAN+rVV10": {"moments_and_shares": "within VASP's atomic spheres", "by_charge": {"+2": {"no_atom_moved_in_this_functional": true, "nearest_atoms_Å": {"P": [2.55, 2.55, 2.55], "As": [2.59], "In": [3.09, 3.1, 3.11, 3.11, 3.11, 3.13]}, "largest_move_of_a_host_atom_Å": 0.16, "the_cell's_moment_μB": 0, "highest_filled_orbital": {"eV": -0.68, "percent_on_the_guest": 0}, "lowest_empty_orbital": {"eV": 1.8, "percent_on_the_guest": 9}}}}, "HSE06": {"moments_and_shares": "Hirshfeld's and Voronoi's, in our DFT code", "by_charge": {"+2": {"nearest_atoms_Å": {"P": [2.54, 2.55, 2.54], "As": [2.59], "In": [3.1, 3.1, 3.11, 3.11, 3.12, 3.13]}, "largest_move_of_a_host_atom_Å": 0.16, "the_cell's_moment_μB": 0, "highest_filled_orbital": {"eV": -0.71, "percent_on_the_guest": 0}, "lowest_empty_orbital": {"eV": 2.19, "percent_on_the_guest": 11}}}}, "DD-RSH-CAM": {"moments_and_shares": "Hirshfeld's and Voronoi's, in our DFT code", "by_charge": {"+2": {"nearest_atoms_Å": {"P": [2.54, 2.54, 2.54], "As": [2.59], "In": [3.1, 3.1, 3.11, 3.11, 3.12, 3.13]}, "largest_move_of_a_host_atom_Å": 0.16, "the_cell's_moment_μB": 0, "highest_filled_orbital": {"eV": -0.7, "percent_on_the_guest": 0}, "lowest_empty_orbital": {"eV": 2.24, "percent_on_the_guest": 11}}}}}, "structure": {"host": {"relaxed_in": "r²SCAN+rVV10", "relaxed_by": "our DFT code", "cell": {"a": 5.934}, "sites": [["In", "4e", 0.2539, 0.2539, 0.2539], ["As", "1a", 0, 0, 0], ["P", "3c", 0, 0.5, 0.5]], "starting_structure": "an ordered model of a disordered alloy, made by putting other elements into a structure from the Materials Project or the Crystallography Open Database and relaxing it with the learned potential PET-OMat"}, "defect_in_r²SCAN+rVV10": {"supercell_vectors_Å": [[-5.934, -5.934, 5.934], [-5.934, 5.934, 5.934], [-5.934, 0.0, -11.868]], "the_16_nearest_atoms_from_the_guest_by_charge_Å": {"+2": [["P", -1.47, 1.48, -1.46], ["P", 1.46, 1.48, 1.47], ["P", -1.49, -1.46, 1.47], ["As", 1.5, -1.48, -1.49], ["In", -0.03, 0.04, 3.09], ["In", -0.01, 3.1, 0.01], ["In", -3.11, 0.03, 0.02], ["In", -0.02, -3.11, 0.01], ["In", -0.01, 0.03, -3.11], ["In", 3.13, 0.03, 0.02], ["P", 1.5, -4.46, 1.5], ["P", -1.51, -1.48, -4.47], ["P", -1.51, -4.46, -1.5], ["As", 1.5, -1.5, 4.47], ["P", 4.48, -1.48, 1.52], ["As", -4.49, -1.5, -1.52]]}}}, "notes": {"on all the methods": ["Charges from +4 to 0 were calculated, in a supercell of 48 atoms whose images lie 10.3 Å apart. There, at one mean-value k-point, away from Γ, VASP relaxed 31 defect structures with PBEsol, and then, with r²SCAN+rVV10, the best at each charge that the defect held. A relaxation stops, often at its first step in the second functional, once it is predicted to gain under 4 meV more in the first or 8 meV in the second (16 after its first step), and that gain is counted. One that runs out of steps may have up to 50 meV left. The size correction (after Kumagai and Oba) uses a static permittivity of 13.2. Of the structures in PBEsol, 12 began from random places, at a charge of +2. Where PBEsol left other forms near the best there, the lowest few were relaxed in r²SCAN+rVV10 too. Last, one in PBEsol began from the best structure of a nearby charge. That stage found no clearly lower state that is counted.", "No run was made at a negative charge, since the search stops where PBEsol shows no level of the defect's own for more electrons, so such a state isn't ruled out.", "Only its likeliest places and some random ones were calculated, so a lower one may have been missed.", "A guest that takes a host atom's site, and leaves that atom between the others, can count as this defect too, but the search often misses such forms. The values aren't compared with those of the two as separate defects, which may cost less.", "Only the nearest neighbours are listed, so longer bonds may be left out.", "Every value leaves out spin–orbit coupling, which in r²SCAN+rVV10 narrows the host's gap by 0.05 eV (6%).", "The host was relaxed with its symmetry kept. On a coarser k-mesh that both codes took, VASP's gap with the supercell's PAW files differs from our DFT code's in HSE06 by −0.004 eV (−0.3%), and in DD-RSH-CAM by −0.033 eV (−2.8%).", "DD-RSH-CAM's share of exact exchange comes from the electronic permittivity in r²SCAN, and wasn't made self-consistent. Fitted to the screening in the random-phase approximation on r²SCAN's bands, its inverse range is 1.20 Å⁻¹.", "The search can still miss a lower structure. In 91 settled defects of a random sample, twelve further random starting structures at each charge that they held lowered the least energy at some Fermi level by over 0.1 eV in 11, in r²SCAN's first supercell. The median of those falls was 0.4 eV (17% of the gap), and the largest 1.9 eV. Counting unstable charges too, 27 of 424 states fell by over 0.1 eV. This record's values include no such further random structures.", "To scale any error here, 0.1 eV is 8.7% of this crystal's gap in HSE06. The tests and other runs of ours that the methods' notes cite mostly used earlier builds of the programs."], "on r²SCAN+rVV10": ["Aligned by the mean electrostatic potential, HSE06's valence-band top lies 0.21 eV below r²SCAN+rVV10's, and its conduction-band bottom 0.12 eV above r²SCAN+rVV10's, whose gap is 0.81 eV with the supercell's settings. Unless it is said below, a deep level stays put while those edges move, so its depth changes by that edge's shift.", "With r²SCAN+rVV10, VASP also relaxed the states that are stable or nearly so in a larger supercell, of 96 atoms whose images lie 14.5 Å apart, and corrected them likewise. That changed their energies by −0.04 eV at +2. In that cell they and the perfect crystal were last relaxed with four k-points in place of one, which by itself changed their energies by up to 0.01 eV. The results include those changes, while the structures are the first cell's. Any other charge takes the change of the nearest one that was repeated. Counting from the valence-band top, the first cell alone gave (+2/+1) shallow, about 0.026 eV from the conduction-band bottom by a hydrogen-like model; (+1/0) shallow, under 0.01 eV from the conduction-band bottom by a hydrogen-like model.", "The level (+2/+1) is shallow: no deeper state of its electron was found by a search that began in PBEsol, and a hydrogen-like model with a calculated band mass of 0.083 free-electron masses binds it by roughly 0.026 eV. The level (+1/0) is shallow: no deeper state of its electron was found by a search that began in PBEsol, and a hydrogen-like model with a calculated band mass of 0.083 free-electron masses binds it by under 0.01 eV.", "At a charge of +2, it has 3 P at 2.55 Å, 1 As at 2.59 Å and 4 In at 3.10 Å.", "These energies put the crystal 4 meV per atom above its competing phases of other formulas, which is within the functional's error, so it is taken as level with them, which narrows the chemical potentials' range or fixes them. From its element at 0 K, whatever else that would form, it costs 0.88 eV less.", "With the Fermi level less than 0.16 eV above the valence-band top its energy is below zero, so it would form until it had pushed the Fermi level back.", "The chemical potentials rest on energies at 0 K in r²SCAN+rVV10, by our DFT code, of the elements, the host and any competing phases, each relaxed within its symmetry and searched for lower magnetic states in small cells. Those phases were picked from lists of known and predicted crystals by earlier calculations and learned potentials' estimates, so one may have been missed. Unmeasured cells that seem to be only the host with a little of the guest weren't counted."], "on HSE06": ["Our DFT code then relaxed the perfect cell and three of the defect's structures in HSE06, on the same lattice but without dispersion forces. The perfect cell's atoms hardly moved. The valence-band top and the gap of 1.15 eV are HSE06's by our DFT code for the crystal's own cell, whose atoms were relaxed likewise, but on a k-mesh and with its symmetry kept. That hardly changed the gap.", "At each structure's end our DFT code searched for a lower electronic state, with the net spin free. The atoms were held in that search, so it can miss a state that is lower only once they have moved. For the states that count it found none more than 0.03 eV lower.", "With r²SCAN+rVV10, VASP also relaxed the states that are stable or nearly so in a larger supercell, of 96 atoms whose images lie 14.5 Å apart, and corrected them likewise. That changed their energies by −0.04 eV at +2. In that cell they and the perfect crystal were last relaxed with four k-points in place of one, which by itself changed their energies by up to 0.01 eV. HSE06 wasn't run in that cell, and its energies at those charges are given the same changes. Any other charge takes the change of the nearest one that was repeated.", "As the Fermi level rises through the gap, the defect's charge goes from +2 to +1, then 0. (+2/+1) is shallow: no deeper state of its electron was found, and a hydrogen-like model with a calculated band mass of 0.083 free-electron masses binds it by roughly 0.026 eV. (+1/0) is shallow: no deeper state of its electron was found, and a hydrogen-like model with a calculated band mass of 0.083 free-electron masses binds it by under 0.01 eV. No negative state was found to be stable in the gap.", "Counting from the valence-band top, the study from r²SCAN+rVV10's energies, in the same gap, has (+2/+1) shallow, about 0.026 eV from the conduction-band bottom by a hydrogen-like model; (+1/0) shallow, under 0.01 eV from the conduction-band bottom by a hydrogen-like model.", "At a charge of +2, it has 3 P at 2.54 Å, 1 As at 2.59 Å and 2 In at 3.10 Å.", "The defect's own relaxation in HSE06 gained 0.00 eV at +2, 0.01 eV at +1 and 0.01 eV at 0.", "A shallow level's depth isn't the hybrid's own, since the model takes the mass and permittivity that the study in r²SCAN used."], "on DD-RSH-CAM": ["Our DFT code then relaxed the perfect cell and three of the defect's structures in DD-RSH-CAM, on the same lattice but without dispersion forces. The perfect cell's atoms hardly moved. The valence-band top and the gap of 1.18 eV are DD-RSH-CAM's by our DFT code for the crystal's own cell, whose atoms were relaxed likewise, but on a k-mesh and with its symmetry kept. That hardly changed the gap. DD-RSH-CAM's share of exact exchange falls from 100% at short range to 10% at long range, which is the inverse of the crystal's electronic permittivity, and is half way between at 0.4 Å.", "At each structure's end our DFT code searched for a lower electronic state, with the net spin free. The atoms were held in that search, so it can miss a state that is lower only once they have moved. For the states that count it found none more than 0.03 eV lower.", "With r²SCAN+rVV10, VASP also relaxed the states that are stable or nearly so in a larger supercell, of 96 atoms whose images lie 14.5 Å apart, and corrected them likewise. That changed their energies by −0.04 eV at +2. In that cell they and the perfect crystal were last relaxed with four k-points in place of one, which by itself changed their energies by up to 0.01 eV. DD-RSH-CAM wasn't run in that cell, and its energies at those charges are given the same changes. Any other charge takes the change of the nearest one that was repeated.", "As the Fermi level rises through the gap, the defect's charge goes from +2 to +1, then 0. (+2/+1) is shallow: no deeper state of its electron was found, and a hydrogen-like model with a calculated band mass of 0.083 free-electron masses binds it by roughly 0.026 eV. (+1/0) is shallow: no deeper state of its electron was found, and a hydrogen-like model with a calculated band mass of 0.083 free-electron masses binds it by under 0.01 eV. No negative state was found to be stable in the gap.", "Counting from the valence-band top, the study from r²SCAN+rVV10's energies, in HSE06's gap of 1.1 eV, has (+2/+1) shallow, about 0.026 eV from the conduction-band bottom by a hydrogen-like model; (+1/0) shallow, under 0.01 eV from the conduction-band bottom by a hydrogen-like model.", "At a charge of +2, it has 3 P at 2.54 Å, 1 As at 2.59 Å and 1 In at 3.10 Å.", "The defect's own relaxation in DD-RSH-CAM gained 0.00 eV at +2, 0.01 eV at +1 and 0.00 eV at 0.", "A shallow level's depth isn't the hybrid's own, since the model takes the mass and permittivity that the study in r²SCAN used."]}, "run_times": ["HSE06 single point, with a search for lower states, in our DFT code (48 atoms): 139 s on 8 vCPUs (AMD EPYC).", "HSE06 relaxation, with a search for lower states, in our DFT code, 4 runs (48 to 49 atoms): 65 to 415 s each on 8 vCPUs (AMD EPYC, Intel Xeon).", "HSE06 band edges of the host in our DFT code (8 atoms): 8 s on 16 vCPUs (AMD EPYC).", "HSE06 relaxation of the host's own cell in our DFT code (8 atoms): 31 s on 8 vCPUs (Intel Xeon).", "HSE06 band edges of the host in our DFT code (8 atoms): 15 s on 8 vCPUs (AMD EPYC).", "DD-RSH-CAM single point, with a search for lower states, in our DFT code (48 atoms): 132 s on 8 vCPUs (AMD EPYC).", "DD-RSH-CAM relaxation, with a search for lower states, in our DFT code, 4 runs (48 to 49 atoms): 64 to 793 s each on 8 vCPUs (AMD EPYC, Intel Xeon).", "DD-RSH-CAM band edges of the host in our DFT code (8 atoms): 11 s on 16 vCPUs (AMD EPYC).", "DD-RSH-CAM relaxation of the host's own cell in our DFT code (8 atoms): 18 s on 8 vCPUs (AMD EPYC).", "DD-RSH-CAM band edges of the host in our DFT code (8 atoms): 14 s on 8 vCPUs (AMD EPYC).", "HSE06 single point of a reference in our DFT code (2 atoms): 17 s on 8 vCPUs (AMD EPYC).", "r²SCAN+rVV10 single point, with a search for lower states, in our DFT code, 2 runs (48 to 49 atoms): 34 to 82 s each on 8 vCPUs (AMD EPYC).", "r²SCAN+rVV10 single point of a reference in our DFT code (2 atoms): 4 s on 8 vCPUs (AMD EPYC)."]}